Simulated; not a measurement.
{"formula": "Ti3Nb2C4", "space_group": "C2/m", "property": "Bader charges", "method": {"name": "r²SCAN, with Bader's analysis of the density", "program": "our DFT code", "known_error": "In our tests on over 100 crystals, our DFT code's and VASP's mean charges of an element differed by 0.01 e in the median, and by about 0.3 e at most, in perchlorates, where our DFT code's match a calculation with all the electrons."}, "notes": ["Sites are numbered by element in the order of the structure's list, and are given only where an element's atoms differ by 0.05 e or more.", "A Bader charge is not an oxidation state: in a salt it's usually smaller, and in an alloy it also counts how the atoms share the space.", "Our own script averages the atoms' charges, and gives any maximum of the density on a bond between two like atoms of a non-metal or metalloid to those atoms.", "Electrons between the atoms, as in an electride, count as an atom's unless the density has a maximum there."], "values": {"mean_charges_e": {"Ti": 1.68, "Nb": 1.28, "C": -1.9}, "charges_of_unlike_sites_e": {"Ti1": 1.74, "Ti2": 1.64}, "mean_basin_volumes_Å3": {"Ti": 8.6, "Nb": 14.8, "C": 12.4}}, "structure": {"cell": {"a": 10.224, "b": 3.111, "c": 7.549, "beta": 119.14}, "sites": [["Ti", "2a", 0, 0, 0], ["Ti", "4i", 0.2068, 0, 0.8134], ["Nb", "4i", 0.3963, 0, 0.6116], ["C", "4i", 0.2, 0, 0.2977], ["C", "4i", 0.398, 0, 0.1004]], "relaxed_in": "r²SCAN", "starting_structure": "a calculated one from the Alexandria database"}, "ground_state": {"method": "r²SCAN", "program": "our DFT code", "energy_above_hull_meV_per_atom": 4, "magnetic_order": "none"}, "run_times": {"this_property": ["Our DFT code, r²SCAN single point with Bader charges (9 atoms, 882 k-points): 9 s on 16 vCPUs (AMD EPYC)."]}}